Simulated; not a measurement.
{"formula": "ZnNiAu2O6", "space_group": "C2/c", "property": "Bader charges", "method": {"name": "r²SCAN+U (U = 2.4 eV on Ni), with Bader's analysis of the density", "program": "our DFT code", "known_error": "In our tests on over 100 crystals, our DFT code's and VASP's mean charges of an element differed by 0.01 e in the median, and by about 0.3 e at most, in perchlorates, where our DFT code's match a calculation with all the electrons."}, "notes": ["Sites are numbered by element in the order of the structure's list, and are given only where an element's atoms differ by 0.05 e or more.", "A Bader charge is not an oxidation state: in a salt it's usually smaller, and in an alloy it also counts how the atoms share the space.", "Our own script averages the atoms' charges, and gives any maximum of the density on a bond between two like atoms of a non-metal or metalloid to those atoms.", "Electrons between the atoms, as in an electride, count as an atom's unless the density has a maximum there.", "The values leave out spin–orbit coupling.", "The remaining notes are on the crystal's structure and ground state.", "r²SCAN+U can choose the wrong magnetic order, or give one to a crystal that really has none."], "caution": "The crystal's structure or ground state is in some doubt; see the notes after the results.", "values": {"mean_charges_e": {"Zn": 1.44, "Ni": 1.44, "Au": 1.29, "O": -0.91}, "charges_of_unlike_sites_e": {"O1": -0.89, "O2": -0.9, "O3": -0.94}, "mean_basin_volumes_Å3": {"Zn": 9.0, "Ni": 8.6, "Au": 15.9, "O": 11.1}}, "structure": {"cell": {"a": 9.959, "b": 9.47, "c": 4.915, "beta": 89.96}, "sites": [["Zn", "4e", 0, 0.1064, 0.25], ["Ni", "4e", 0, 0.5954, 0.25], ["Au", "8f", 0.2484, 0.3516, 0.2349], ["O", "8f", 0.1064, 0.4446, 0.4351], ["O", "8f", 0.1131, 0.0576, 0.5565], ["O", "8f", 0.1118, 0.255, 0.9869]], "relaxed_in": "r²SCAN+U (U = 2.4 eV on Ni)", "starting_structure": "a calculated one from the Alexandria database"}, "ground_state": {"method": "r²SCAN+U", "program": "our DFT code", "energy_above_hull_meV_per_atom": 163, "magnetic_order": "ferrimagnetic"}, "notes_on_the_results": {"notes": ["The remaining notes are on the crystal's structure and ground state.", "The crystal comes out as a metal with its U, which suits insulators: a U favours moments, and an order of charges or orbitals that would open a gap can be missed."]}, "run_times": {"this_property": ["Our DFT code, r²SCAN+U single point with Bader charges (20 atoms, 384 k-points, spin-polarised): 82 s on 16 vCPUs (AMD EPYC)."]}}